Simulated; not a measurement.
{"formula": "VPS4", "space_group": "C2/m", "property": "electronic permittivity and Born charges", "method": {"name": "HSE06 perturbation theory, with the ions held, on the structure from r²SCAN+rVV10, in its magnetic order", "program": "dft", "known_error": "In our tests of HSE06 on 15 magnetic insulators, beside four in which it gave no value or didn't finish, the electronic permittivity was typically 6% from the measured one, and no crystal's mean error was much over 10%, except in two compounds of Eu, whose values were 20 and 51% too high, but no tested crystal was made of layers or chains."}, "notes": ["The indices and the reflectance, at normal incidence, hold well below the gap and above the vibrations, and the polarisability is by Clausius and Mossotti's relation. A single permittivity is a mean over directions, and the single index and the reflectance follow from the mean electronic permittivity. The principal indices are listed lowest first, and the birefringence is their spread.", "Tensors have x along a and y in the plane of a and b, and a Born tensor is that of the atom at its site's listed position, with a row for each direction of the field. An element's sites are numbered in the structure's order.", "The remaining notes are on the crystal's structure and ground state.", "Without a U, the gap in r²SCAN+rVV10 of a compound with moments on an open d shell can be several times too narrow.", "r²SCAN+rVV10 can choose the wrong magnetic order, or give one to a crystal that really has none."], "caution": "Some of these results are doubtful; see the notes after them.", "values": {"electronic_permittivity": 6.22, "refractive_index": 2.49, "principal_refractive_indices": [2.084, 2.526, 2.816], "birefringence": 0.732, "reflectance_below_the_gap": 0.183, "electronic_polarisability_Å3_per_formula_unit": 18.7, "electronic_permittivity_tensor": [[7.84, 0, -0.57], [0, 6.38, 0], [-0.57, 0, 4.44]], "born_charges_e": [{"site": "V", "mean": 2.9, "tensor": [[4.07, 0, -1.31], [0, 2.93, 0], [-0.87, 0, 1.72]]}, {"site": "P", "mean": 2.91, "tensor": [[4.84, 0, 0.45], [0, 3.06, 0], [-0.23, 0, 0.83]]}, {"site": "S1", "mean": -1.83, "tensor": [[-3.28, 0, -0.61], [0, -1.79, 0], [-0.05, 0, -0.43]]}, {"site": "S2", "mean": -1.02, "tensor": [[-1.24, 0, 0.16], [0, -1.34, 0], [0.31, 0, -0.48]]}, {"site": "S3", "mean": -1.48, "tensor": [[-2.19, -0.76, 0.65], [-0.69, -1.43, 0.01], [0.42, -0.04, -0.81]]}]}, "structure": {"cell": {"a": 10.899, "b": 7.277, "c": 6.225, "beta": 91.45}, "sites": [["V", "4g", 0, 0.247, 0], ["P", "4i", 0.3013, 0, 0.1685], ["S", "4i", 0.1098, 0, 0.1981], ["S", "4i", 0.3671, 0, 0.8604], ["S", "8j", 0.1313, 0.2646, 0.699]], "relaxed_in": "r²SCAN+rVV10", "starting_structure": "a calculated one from the Open Quantum Materials Database"}, "ground_state": {"method": "r²SCAN+rVV10", "program": "dft", "energy_above_hull_meV_per_atom": 0, "magnetic_order": "antiferromagnetic"}, "notes_on_the_results": {"notes": ["Light that passes straight through the layers has indices of 2.526 and 2.787, which differ by 0.261.", "Where the gap without exact exchange is narrow or closed, as it is here, HSE06's electronic permittivity can be far off.", "The structure's stability wasn't tested in HSE06. In r²SCAN+rVV10 a vibration at Γ is imaginary, at 91i cm⁻¹."]}, "run_times": {"this_property": ["HSE06 single point (24 atoms, 18 k-points, spin-polarised): 3.8 min on 16 vCPUs (Intel Xeon).", "HSE06 DFPT permittivity and Born charges with their ground state (24 atoms, 18 k-points, further k-points of its own for the field's response, spin-polarised): 15 min on 32 vCPUs (Intel Xeon).", "Together these used 9.3 vCPU-hours."]}}